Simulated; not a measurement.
{"formula": "RhPdAl4", "space_group": "C2/m", "property": "Bader charges", "method": {"name": "r²SCAN, with Bader's analysis of the density", "program": "our DFT code", "known_error": "In our tests on over 100 crystals, our DFT code's and VASP's mean charges of an element differed by 0.01 e in the median, and by about 0.3 e at most, in perchlorates, where our DFT code's match a calculation with all the electrons."}, "notes": ["Sites are numbered by element in the order of the structure's list, and are given only where an element's atoms differ by 0.05 e or more.", "A Bader charge is not an oxidation state: in a salt it's usually smaller, and in an alloy it also counts how the atoms share the space.", "Our own script averages the atoms' charges, and gives any maximum of the density on a bond between two like atoms of a non-metal or metalloid to those atoms.", "Electrons between the atoms, as in an electride, count as an atom's unless the density has a maximum there."], "structure": {"cell": {"a": 8.893, "b": 3.067, "c": 6.821, "beta": 112.51}, "sites": [["Rh", "2a", 0, 0, 0], ["Pd", "2c", 0, 0, 0.5], ["Al", "4i", 0.3398, 0, 0.1649], ["Al", "4i", 0.3384, 0, 0.6742]], "relaxed_in": "r²SCAN", "starting_structure": "a calculated one from the Alexandria database"}, "values": {"mean_charges_e": {"Rh": -3.05, "Pd": -2.35, "Al": 1.35}, "charges_of_unlike_sites_e": {"Al1": 1.39, "Al2": 1.31}, "mean_basin_volumes_Å3": {"Rh": 26.6, "Pd": 24.4, "Al": 8.7}}, "ground_state": {"method": "r²SCAN", "program": "our DFT code", "energy_above_hull_meV_per_atom": 73, "magnetic_order": "none"}, "run_times": {"this_property": ["Our DFT code, r²SCAN single point with Bader charges (6 atoms, 972 k-points): 35 s on 4 vCPUs (AMD EPYC)."]}}